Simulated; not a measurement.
{"material": "HfNi₂Ga on InAlAs₂(001)", "family": "metallic compounds on III–V and II–VI semiconductors", "design": {"semiconductor": "InAlAs2", "face": "(001)", "contact": "HfNi2Ga"}, "name": "HfNi₂Ga on InAlAs₂(001)", "semiconductor": "InAlAs2", "semiconductor_face": "(001)", "contact": "HfNi2Ga", "contact_structure": "relaxed from COD 1523077", "contact_space_group": "Fm-3m", "spin": "none, so any magnetic order is left out", "terminating_element": null, "segregated_element": null, "method": "Periodic cells of alternating semiconductor and contact, each with two interfaces and its own orientation of the contact, which takes the strain. The learned potential PET-MAD chose each cell's endings and arrangement. Our DFT code then relaxed all but the semiconductor's middle in r²SCAN (PAW, 480 eV). A barrier joins r²SCAN's Fermi level to the bulk's HSE06 band edges through the electrostatic potential in that middle, with spin–orbit coupling in the valence edge. It and the interface energy are means of the cell's two interfaces. The interface energy is against the bulk semiconductor and the strained contact, whose strain energy is the learned potential's, at the chemical potentials given, which are in the middle of any range that is left free, and against the pure element for any added atoms. That with no reservoir has each cell at the potentials that favour it least, of those that the two crystals allow with the difference between the two mixed elements held as given. A relaxation has settled once its forces are under 0.12 eV/Å and the next step promises under 0.03 eV, or once they are under 0.35 eV/Å and two steps have gained under 0.03 eV.", "check_against_measurements": {"summary": "This method failed its comparison with measurements on such contacts. Against 47 published barriers of cleanly laid contacts on III–V crystals, nearly all pure metals and two on an antimony-covered face, it was 0.30 eV off (root mean square), and 0.19 eV too low on average. The difference between two contacts on one crystal was 0.22 eV off, which is worse than the 0.17 eV of predicting none, though the difference between two semiconductors under one metal did beat that. These compounds, the ordered alloys and interface energies are unchecked. So these values are this method's, and aren't known to be a real contact's.", "properties": {}}, "notes": ["arsenic's chemical potential is against its layers as r²SCAN relaxed them, which lie much further apart than in grey arsenic", "every interface is clean and at 0 K; the search lets the outer 3 to 4 Å of each crystal mix, which for a reactive metal can take up most or all of the contact, as that may be only 11 Å thick", "the search is short and can miss the lowest arrangement, and the barriers have no image lowering or band bending", "the k-mesh is shifted to leave out the zone's centre, so states at a band's very edge aren't sampled; a negative barrier means that the Fermi level lies in the band, and its size is rough", "VASP supplied the band edges' small steps from the k-mesh to the true extrema, and the spin–orbit shift", "the two mixed elements' chemical potentials differ as the energies of formation of InAs and AlAs do, or as nearly as the contact allows", "InAlAs₂ is an ordered crystal, which stands for the alloy with equal parts"], "caution": "Some of these results are doubtful; see the notes after them.", "electron_barrier_eV": 0.29, "hole_barrier_eV": 1.07, "hse06_band_gap_eV": 1.36, "interface_energy_J_per_m2": 0.71, "interface_energy_with_no_reservoir_J_per_m2": 1.17, "values_are": "means over the cells", "cells_without_a_result": 0, "barrier_standard_error_eV": 0.1, "barrier_standard_error_is": "from the 0.14 eV by which such a contact's cells usually scatter", "chemical_potentials_against_the_elements_eV": {"In": -0.37, "Al": -0.85, "As": -0.37, "Hf": -0.74, "Ni": -0.37, "Ga": -0.74}, "cells": [{"contact_face": "(100)", "contact_strains_percent": [-2.4, -2.4], "area_angstrom2": 69.1, "formula": "Al16As36Ga16Hf18In16Ni36", "electron_barrier_eV": 0.27, "hole_barrier_eV": 1.09, "interface_energy_J_per_m2": 0.67, "rough_electron_barriers_at_the_semiconductors_upper_and_lower_faces_from_the_field_in_its_middle_eV": [0.21, 0.33], "k_mesh": [4, 4, 1], "largest_force_eV_per_angstrom": 0.089, "relaxation_settled": true, "thickest_mixed_layer_angstrom": 2.3, "contact_atoms": 70, "contact_atoms_over_3.6_angstrom_from_the_semiconductors": 44, "structure_from_the_learned_potential": {"lattice_angstrom": [[8.311, 0.0, 0.0], [0.0, 8.311, 0.0], [4.125, -3.968, 38.195]], "species": ["Ni", "Ni", "Ni", "Ni", "Ni", "Ni", "Ni", "Ni", "Ga", "Ga", "Ga", "Ga", "Hf", "Hf", "Hf", "Hf", "Ni", "Ni", "Ni", "Ni", "As", "Ni", "As", "As", "As", "Ni", "In", "In", "In", "In", "Hf", "As", "As", "As", "As", "Al", "Al", "Al", "Al", "As", "As", "As", "As", "In", "In", "In", "In", "As", "As", "As", "As", "Al", "Al", "Al", "Al", "As", "As", "As", "As", "In", "In", "In", "In", "As", "As", "As", "As", "Al", "Al", "Al", "Al", "As", "As", "As", "As", "In", "In", "In", "In", "As", "As", "As", "As", "Al", "Al", "Al", "Al", "As", "As", "As", "As", "Hf", "Ni", "Ni", "Ni", "Ni", "Ni", "Ni", "Hf", "Hf", "Hf", "Hf", "Ga", "Ga", "Ga", "Ga", "Ni", "Ni", "Ni", "Ni", "Ni", "Ni", "Ni", "Ni", "Ga", "Ga", "Ga", "Ga", "Hf", "Hf", "Hf", "Hf", "Ni", "Ni", "Ni", "Ni", "Ni", "Ni", "Ni", "Ni", "Ga", "Ga", "Ga", "Ga", "Hf", "Hf", "Hf", "Hf"], "cartesian_positions_angstrom": [[6.26, 1.851, -15.938], [0.003, 8.086, -15.866], [4.17, 8.085, -15.855], [4.16, 4.01, -15.754], [0.004, 4.011, -15.772], [6.222, 5.994, -15.675], [2.063, 6.043, -15.668], [2.106, 1.842, -15.689], [6.258, 8.069, -14.583], [6.244, 3.972, -14.431], [2.074, 3.855, -14.398], [2.064, 8.149, -14.395], [4.357, 1.859, -14.026], [8.142, 1.889, -13.986], [4.081, 6.058, -13.966], [0.082, 6.04, -13.895], [2.098, 1.666, -12.76], [6.213, 5.533, -12.45], [6.233, 0.093, -12.338], [6.264, 2.853, -12.309], [0.451, 8.228, -12.141], [2.01, 4.245, -12.096], [3.758, 8.175, -12.109], [4.305, 4.274, -11.773], [8.055, 4.197, -11.707], [4.212, 1.996, -11.226], [2.032, 6.299, -10.565], [6.228, 6.929, -10.254], [1.885, 2.396, -10.281], [6.554, 1.33, -10.187], [6.104, 4.144, -9.792], [4.217, 2.134, -8.713], [4.1, 6.203, -8.719], [8.32, 6.189, -8.685], [0.034, 2.135, -8.475], [0.015, -0.071, -7.232], [-0.018, 4.25, -7.185], [4.219, 8.304, -7.329], [4.085, 4.185, -7.277], [6.247, -0.002, -5.917], [6.176, 4.162, -5.925], [2.131, -0.005, -5.944], [2.06, 4.157, -5.894], [6.233, 6.233, -4.298], [6.233, 2.078, -4.298], [2.078, 6.233, -4.298], [2.078, 2.078, -4.298], [0.0, 6.233, -2.695], [0.0, 2.078, -2.695], [4.156, 6.233, -2.695], [4.156, 2.078, -2.695], [0.0, 0.0, -1.348], [0.0, 4.156, -1.348], [4.156, 8.311, -1.348], [4.156, 4.156, -1.348], [6.233, 0.0, 0.0], [6.233, 4.156, 0.0], [2.078, 0.0, 0.0], [2.078, 4.156, 0.0], [6.233, 6.233, 1.603], [6.233, 2.078, 1.603], [2.078, 6.233, 1.603], [2.078, 2.078, 1.603], [0.0, 6.233, 3.206], [0.0, 2.078, 3.206], [4.156, 6.233, 3.206], [4.156, 2.078, 3.206], [0.0, 0.0, 4.554], [0.0, 4.156, 4.554], [4.156, 8.311, 4.554], [4.156, 4.156, 4.554], [6.223, -0.003, 5.918], [6.223, 4.149, 5.917], [2.087, -0.006, 5.918], [2.087, 4.147, 5.916], [6.098, 6.228, 7.495], [2.204, 6.225, 7.495], [6.181, 2.074, 7.513], [2.123, 2.072, 7.512], [8.307, 6.212, 8.911], [8.309, 2.06, 9.117], [4.152, 2.066, 9.175], [4.152, 6.224, 9.246], [8.312, 8.184, 10.289], [8.312, 4.242, 10.294], [4.153, 4.086, 10.586], [4.154, 0.05, 10.59], [6.363, 8.215, 11.833], [6.361, 4.203, 11.837], [1.942, 4.204, 11.841], [1.942, 8.215, 11.838], [8.304, 2.05, 12.286], [2.788, 2.053, 12.575], [5.516, 2.051, 12.573], [4.152, 4.09, 13.132], [4.15, 0.012, 13.136], [6.221, 6.212, 13.245], [2.081, 6.211, 13.248], [1.947, 3.964, 14.563], [6.353, 3.968, 14.559], [1.946, 0.145, 14.56], [6.355, 0.142, 14.556], [4.153, 6.207, 14.541], [8.303, 6.207, 14.639], [4.147, 2.053, 14.698], [8.306, 2.055, 14.984], [2.086, 6.212, 16.003], [6.216, 6.214, 16.021], [4.155, 4.173, 16.03], [4.155, 8.248, 16.024], [8.305, 4.184, 16.302], [8.301, 8.236, 16.291], [2.083, 2.051, 16.35], [6.208, 2.052, 16.327], [2.1, 8.239, 17.731], [2.101, 4.177, 17.732], [6.191, 8.244, 17.73], [6.191, 4.178, 17.728], [4.138, 6.213, 17.684], [4.156, 2.054, 17.732], [8.316, 6.213, 17.768], [8.295, 2.053, 17.853], [6.184, 6.23, 19.331], [6.168, 2.047, 19.275], [2.126, 6.229, 19.374], [2.135, 2.031, 19.216], [4.151, 8.257, 19.352], [4.155, 4.169, 19.332], [8.264, 8.243, 19.316], [8.259, 4.178, 19.297], [8.277, 6.223, 20.894], [8.277, 2.051, 20.869], [4.17, 6.225, 20.925], [4.138, 2.053, 20.883], [2.043, 4.08, 20.777], [2.042, 8.337, 20.822], [6.222, 4.118, 20.835], [6.223, 8.315, 20.869]]}, "structure_relaxed_in_r2scan": {"lattice_angstrom": [[8.311, 0.0, 0.0], [0.0, 8.311, 0.0], [4.128, -3.974, 38.22]], "species": ["Ni", "Ni", "Ni", "Ni", "Ni", "Ni", "Ni", "Ni", "Ga", "Ga", "Ga", "Ga", "Hf", "Hf", "Hf", "Hf", "Ni", "Ni", "Ni", "Ni", "As", "Ni", "As", "As", "As", "Ni", "In", "In", "In", "In", "Hf", "As", "As", "As", "As", "Al", "Al", "Al", "Al", "As", "As", "As", "As", "In", "In", "In", "In", "As", "As", "As", "As", "Al", "Al", "Al", "Al", "As", "As", "As", "As", "In", "In", "In", "In", "As", "As", "As", "As", "Al", "Al", "Al", "Al", "As", "As", "As", "As", "In", "In", "In", "In", "As", "As", "As", "As", "Al", "Al", "Al", "Al", "As", "As", "As", "As", "Hf", "Ni", "Ni", "Ni", "Ni", "Ni", "Ni", "Hf", "Hf", "Hf", "Hf", "Ga", "Ga", "Ga", "Ga", "Ni", "Ni", "Ni", "Ni", "Ni", "Ni", "Ni", "Ni", "Ga", "Ga", "Ga", "Ga", "Hf", "Hf", "Hf", "Hf", "Ni", "Ni", "Ni", "Ni", "Ni", "Ni", "Ni", "Ni", "Ga", "Ga", "Ga", "Ga", "Hf", "Hf", "Hf", "Hf"], "cartesian_positions_angstrom": [[6.261, 1.855, -15.888], [-0.007, 8.09, -15.865], [4.182, 8.078, -15.872], [4.148, 4.011, -15.796], [0.003, 4.013, -15.791], [6.18, 6.006, -15.716], [2.065, 6.082, -15.687], [2.132, 1.854, -15.684], [6.253, 8.063, -14.577], [6.231, 3.992, -14.447], [2.076, 3.896, -14.435], [2.072, 8.149, -14.407], [4.328, 1.907, -14.019], [8.173, 1.941, -13.986], [4.068, 6.025, -13.943], [0.085, 6.013, -13.899], [2.095, 1.607, -12.728], [6.227, 5.521, -12.452], [6.253, 0.054, -12.335], [6.269, 2.809, -12.339], [0.442, 8.191, -12.18], [2.001, 4.217, -12.12], [3.782, 8.167, -12.131], [4.316, 4.248, -11.799], [8.054, 4.166, -11.715], [4.192, 1.98, -11.224], [2.041, 6.246, -10.576], [6.241, 6.917, -10.248], [1.878, 2.434, -10.277], [6.53, 1.327, -10.203], [6.121, 4.13, -9.875], [4.199, 2.136, -8.698], [4.093, 6.205, -8.696], [8.333, 6.19, -8.662], [0.018, 2.119, -8.469], [0.009, -0.075, -7.229], [-0.018, 4.235, -7.185], [4.216, 8.313, -7.336], [4.096, 4.175, -7.281], [6.239, -0.0, -5.895], [6.18, 4.165, -5.897], [2.129, -0.0, -5.927], [2.065, 4.158, -5.878], [6.233, 6.233, -4.298], [6.233, 2.078, -4.298], [2.078, 6.233, -4.298], [2.078, 2.078, -4.298], [0.0, 6.233, -2.695], [0.0, 2.078, -2.695], [4.156, 6.233, -2.695], [4.156, 2.078, -2.695], [0.0, 0.0, -1.348], [0.0, 4.156, -1.348], [4.156, 8.311, -1.348], [4.156, 4.156, -1.348], [6.233, 0.0, 0.0], [6.233, 4.156, 0.0], [2.078, 0.0, 0.0], [2.078, 4.156, 0.0], [6.233, 6.233, 1.603], [6.233, 2.078, 1.603], [2.078, 6.233, 1.603], [2.078, 2.078, 1.603], [0.0, 6.233, 3.206], [0.0, 2.078, 3.206], [4.156, 6.233, 3.206], [4.156, 2.078, 3.206], [0.0, 0.0, 4.554], [0.0, 4.156, 4.554], [4.156, 8.311, 4.554], [4.156, 4.156, 4.554], [6.225, -0.001, 5.908], [6.225, 4.146, 5.908], [2.086, -0.001, 5.909], [2.086, 4.145, 5.908], [6.101, 6.227, 7.503], [2.208, 6.227, 7.502], [6.187, 2.072, 7.522], [2.122, 2.071, 7.523], [8.311, 6.216, 8.903], [8.31, 2.062, 9.108], [4.155, 2.069, 9.162], [4.154, 6.227, 9.256], [8.31, 8.177, 10.296], [8.314, 4.255, 10.299], [4.157, 4.078, 10.604], [4.155, 0.062, 10.61], [6.368, 8.219, 11.836], [6.368, 4.204, 11.837], [1.945, 4.202, 11.836], [1.942, 8.22, 11.835], [8.313, 2.056, 12.256], [2.783, 2.054, 12.558], [5.533, 2.056, 12.558], [4.157, 4.108, 13.12], [4.159, 0.005, 13.125], [6.239, 6.212, 13.245], [2.069, 6.211, 13.239], [1.962, 3.998, 14.56], [6.352, 4.0, 14.558], [1.964, 0.112, 14.558], [6.353, 0.114, 14.559], [4.151, 6.208, 14.565], [8.316, 6.209, 14.647], [4.156, 2.058, 14.682], [8.314, 2.058, 14.947], [2.079, 6.21, 16.016], [6.234, 6.213, 16.001], [4.156, 4.124, 16.056], [4.164, 8.296, 16.04], [8.313, 4.196, 16.292], [8.317, 8.224, 16.285], [2.122, 2.053, 16.311], [6.186, 2.061, 16.301], [2.103, 8.251, 17.734], [2.105, 4.169, 17.732], [6.202, 8.261, 17.733], [6.199, 4.168, 17.728], [4.163, 6.22, 17.67], [4.16, 2.048, 17.784], [8.307, 6.213, 17.785], [8.308, 2.053, 17.822], [6.182, 6.227, 19.345], [6.216, 2.061, 19.294], [2.14, 6.221, 19.329], [2.107, 2.039, 19.268], [4.145, 8.222, 19.365], [4.158, 4.195, 19.338], [8.266, 8.259, 19.344], [8.264, 4.155, 19.322], [8.289, 6.218, 20.916], [8.281, 2.055, 20.886], [4.169, 6.22, 20.954], [4.139, 2.057, 20.893], [2.063, 4.11, 20.801], [2.059, 8.306, 20.838], [6.21, 4.135, 20.861], [6.205, 8.305, 20.873]]}}, {"contact_face": "(100)", "contact_strains_percent": [-2.4, -2.4], "area_angstrom2": 86.3, "formula": "Al20As45Ga25Hf26In20Ni42", "electron_barrier_eV": 0.31, "hole_barrier_eV": 1.05, "interface_energy_J_per_m2": 0.74, "rough_electron_barriers_at_the_semiconductors_upper_and_lower_faces_from_the_field_in_its_middle_eV": [0.46, 0.16], "k_mesh": [4, 4, 1], "largest_force_eV_per_angstrom": 0.037, "relaxation_settled": true, "thickest_mixed_layer_angstrom": 0.1, "contact_atoms": 93, "contact_atoms_over_3.6_angstrom_from_the_semiconductors": 72, "structure_from_the_learned_potential": {"lattice_angstrom": [[4.156, 8.311, 0.0], [-8.311, 4.156, 0.0], [3.401, 2.56, 40.628]], "species": ["Hf", "Ga", "Ga", "Ga", "Ga", "Ga", "Hf", "Hf", "Hf", "Hf", "Ni", "Ni", "Ni", "Ni", "Ni", "Ni", "Ni", "Ni", "Ni", "Ni", "Ga", "Hf", "Ga", "Ga", "Ga", "Ga", "Hf", "Hf", "Hf", "Hf", "Ni", "As", "As", "As", "As", "As", "Hf", "In", "In", "In", "In", "In", "As", "As", "As", "As", "As", "Al", "Al", "Al", "Al", "Al", "As", "As", "As", "As", "As", "In", "In", "In", "In", "In", "As", "As", "As", "As", "As", "Al", "Al", "Al", "Al", "Al", "As", "As", "As", "As", "As", "In", "In", "In", "In", "In", "As", "As", "As", "As", "As", "Al", "Al", "Al", "Al", "Al", "As", "As", "As", "As", "As", "In", "In", "In", "In", "In", "As", "As", "As", "As", "As", "Al", "Al", "Al", "Al", "Al", "As", "As", "As", "As", "As", "Ni", "Hf", "Hf", "Hf", "Hf", "Ga", "Ga", "Ga", "Ga", "Ga", "Hf", "Ni", "Ni", "Ni", "Ni", "Ni", "Ni", "Ni", "Ni", "Ni", "Ni", "Hf", "Hf", "Hf", "Hf", "Ga", "Ga", "Ga", "Ga", "Ga", "Hf", "Ni", "Ni", "Ni", "Ni", "Ni", "Ni", "Ni", "Ni", "Ni", "Ni", "Ga", "Ga", "Ga", "Ga", "Ga", "Hf", "Hf", "Hf", "Hf", "Hf", "Ni", "Ni", "Ni", "Ni", "Ni", "Ni", "Ni", "Ni", "Ni", "Ni"], "cartesian_positions_angstrom": [[0.014, 2.086, -17.429], [-2.067, 8.334, -17.325], [-2.883, 2.549, -17.284], [-5.4, 5.794, -17.315], [3.724, 7.479, -17.298], [0.452, 5.004, -17.293], [-2.484, 5.524, -17.248], [-1.659, 11.141, -17.253], [-4.899, 8.794, -17.223], [0.76, 7.84, -17.214], [2.515, 9.085, -15.832], [1.664, 3.398, -15.83], [-7.066, 4.538, -15.822], [-1.223, 3.803, -15.827], [-4.158, 4.177, -15.679], [-3.999, 6.943, -15.607], [-0.155, 9.694, -15.629], [2.087, 6.235, -15.497], [-3.51, 10.251, -15.471], [-0.624, 6.388, -15.458], [0.004, 2.089, -14.578], [-2.069, 8.319, -14.417], [-5.716, 2.907, -14.31], [-2.575, 5.418, -14.311], [-4.996, 8.744, -14.253], [0.864, 7.9, -14.257], [-5.624, 5.89, -14.009], [-2.684, 2.44, -14.018], [3.84, 7.778, -13.894], [0.333, 4.707, -13.886], [-4.152, 4.166, -12.839], [-6.196, 8.152, -11.949], [2.065, 8.488, -11.952], [-2.075, 8.313, -11.875], [-6.394, 4.181, -11.9], [-1.909, 4.152, -11.903], [0.008, 2.09, -11.868], [2.081, 6.246, -10.394], [-2.129, 10.337, -10.301], [-2.015, 6.298, -10.29], [-5.985, 6.185, -10.055], [-2.31, 2.146, -10.059], [0.006, 2.072, -8.693], [0.055, 6.238, -8.689], [-4.199, 10.406, -8.694], [-3.975, 6.233, -8.52], [-0.167, 10.402, -8.53], [-4.151, 4.16, -7.157], [-4.154, 8.369, -7.246], [-0.021, -0.01, -7.304], [0.03, 4.177, -7.314], [0.003, 8.273, -7.245], [-6.269, 4.161, -5.912], [-6.234, 8.311, -5.923], [2.084, 8.312, -5.924], [-2.029, 4.151, -5.912], [-2.076, 8.314, -5.912], [-2.078, 10.389, -4.298], [-6.233, 6.233, -4.298], [2.078, 6.233, -4.298], [-2.078, 2.078, -4.298], [-2.078, 6.233, -4.298], [-4.156, 2.078, -2.695], [-4.156, 6.233, -2.695], [-4.156, 10.389, -2.695], [0.0, 2.078, -2.695], [0.0, 6.233, -2.695], [-4.156, 4.156, -1.348], [-4.156, 8.311, -1.348], [0.0, 0.0, -1.348], [0.0, 4.156, -1.348], [0.0, 8.311, -1.348], [-6.233, 4.156, 0.0], [-6.233, 8.311, 0.0], [2.078, 8.311, 0.0], [-2.078, 4.156, 0.0], [-2.078, 8.311, 0.0], [-2.078, 10.389, 1.603], [-6.233, 6.233, 1.603], [2.078, 6.233, 1.603], [-2.078, 2.078, 1.603], [-2.078, 6.233, 1.603], [-4.156, 2.078, 3.206], [-4.156, 6.233, 3.206], [-4.156, 10.389, 3.206], [0.0, 2.078, 3.206], [0.0, 6.233, 3.206], [-4.156, 4.156, 4.554], [-4.156, 8.311, 4.554], [0.0, 0.0, 4.554], [0.0, 4.156, 4.554], [0.0, 8.311, 4.554], [-6.243, 4.152, 5.903], [-6.238, 8.273, 5.906], [2.082, 8.32, 5.901], [-2.068, 4.154, 5.903], [-2.079, 8.314, 5.932], [2.087, 6.219, 7.448], [-2.07, 2.084, 7.5], [-6.256, 6.203, 7.523], [-2.066, 6.215, 7.514], [-2.096, 10.411, 7.522], [-4.163, 6.21, 9.093], [-4.144, 2.091, 9.096], [0.056, 6.223, 9.097], [-4.204, 10.38, 9.12], [-0.022, 2.041, 9.183], [-0.033, 8.316, 10.423], [-4.088, 8.294, 10.451], [-4.124, 4.155, 10.46], [0.072, 4.16, 10.452], [4.047, 8.252, 10.526], [-2.047, 8.212, 11.774], [-6.12, 7.948, 11.832], [-6.288, 3.949, 11.852], [-1.988, 4.234, 11.862], [1.904, 8.683, 11.93], [-3.023, 10.151, 12.75], [-5.682, 5.896, 13.678], [0.5, 4.77, 13.737], [-2.59, 2.491, 13.774], [3.784, 7.84, 13.771], [-4.852, 8.909, 13.99], [-2.418, 5.465, 14.063], [0.927, 7.917, 14.187], [-5.677, 2.974, 14.201], [0.048, 2.155, 14.386], [-2.005, 8.331, 14.377], [-4.025, 6.873, 15.221], [-0.5, 6.367, 15.318], [-3.456, 10.4, 15.365], [-4.072, 4.236, 15.422], [2.131, 6.214, 15.434], [-0.046, 9.819, 15.452], [-6.545, 7.541, 15.597], [-1.157, 3.832, 15.637], [-6.996, 4.661, 15.656], [-1.617, 0.975, 15.716], [-2.426, 5.629, 16.986], [-4.746, 8.774, 16.975], [0.829, 7.924, 17.071], [-5.729, 2.909, 17.08], [-5.316, 5.851, 17.109], [3.777, 7.567, 17.109], [0.554, 5.044, 17.114], [-2.818, 2.652, 17.151], [-1.956, 8.412, 17.235], [0.092, 2.181, 17.296], [2.231, 6.244, 18.567], [-0.274, 9.626, 18.704], [-6.922, 4.557, 18.624], [-1.249, 3.993, 18.591], [-3.671, 7.155, 18.725], [-6.392, 7.667, 18.57], [-0.769, 6.686, 18.732], [-3.261, 10.064, 18.704], [-1.673, 0.818, 18.625], [-4.052, 4.29, 18.642], [0.085, 2.142, 20.212], [-2.396, 5.484, 20.244], [-4.885, 8.823, 20.263], [0.905, 7.95, 20.222], [-5.707, 3.011, 20.205], [-4.495, 11.705, 20.226], [-2.781, 2.59, 20.218], [-5.36, 5.935, 20.227], [0.554, 5.024, 20.217], [-1.995, 8.41, 20.252], [-1.574, 0.893, 21.732], [-4.078, 4.263, 21.716], [-6.685, 7.465, 21.886], [-0.72, 6.707, 21.794], [-3.136, 10.153, 21.842], [2.087, 6.41, 21.854], [-0.351, 9.699, 21.758], [-6.993, 4.65, 21.811], [-1.089, 3.792, 21.798], [-3.592, 7.046, 21.813]]}, "structure_relaxed_in_r2scan": {"lattice_angstrom": [[4.156, 8.311, 0.0], [-8.311, 4.156, 0.0], [3.437, 2.571, 40.717]], "species": ["Hf", "Ga", "Ga", "Ga", "Ga", "Ga", "Hf", "Hf", "Hf", "Hf", "Ni", "Ni", "Ni", "Ni", "Ni", "Ni", "Ni", "Ni", "Ni", "Ni", "Ga", "Hf", "Ga", "Ga", "Ga", "Ga", "Hf", "Hf", "Hf", "Hf", "Ni", "As", "As", "As", "As", "As", "Hf", "In", "In", "In", "In", "In", "As", "As", "As", "As", "As", "Al", "Al", "Al", "Al", "Al", "As", "As", "As", "As", "As", "In", "In", "In", "In", "In", "As", "As", "As", "As", "As", "Al", "Al", "Al", "Al", "Al", "As", "As", "As", "As", "As", "In", "In", "In", "In", "In", "As", "As", "As", "As", "As", "Al", "Al", "Al", "Al", "Al", "As", "As", "As", "As", "As", "In", "In", "In", "In", "In", "As", "As", "As", "As", "As", "Al", "Al", "Al", "Al", "Al", "As", "As", "As", "As", "As", "Ni", "Hf", "Hf", "Hf", "Hf", "Ga", "Ga", "Ga", "Ga", "Ga", "Hf", "Ni", "Ni", "Ni", "Ni", "Ni", "Ni", "Ni", "Ni", "Ni", "Ni", "Hf", "Hf", "Hf", "Hf", "Ga", "Ga", "Ga", "Ga", "Ga", "Hf", "Ni", "Ni", "Ni", "Ni", "Ni", "Ni", "Ni", "Ni", "Ni", "Ni", "Ga", "Ga", "Ga", "Ga", "Ga", "Hf", "Hf", "Hf", "Hf", "Hf", "Ni", "Ni", "Ni", "Ni", "Ni", "Ni", "Ni", "Ni", "Ni", "Ni"], "cartesian_positions_angstrom": [[-0.002, 2.079, -17.488], [-2.071, 8.319, -17.295], [-2.895, 2.491, -17.331], [-5.404, 5.821, -17.326], [3.728, 7.469, -17.38], [0.404, 5.022, -17.388], [-2.51, 5.48, -17.333], [-1.626, 11.136, -17.304], [-4.944, 8.823, -17.312], [0.771, 7.834, -17.298], [2.519, 9.056, -15.895], [1.633, 3.424, -15.917], [-7.092, 4.516, -15.904], [-1.219, 3.805, -15.894], [-4.141, 4.154, -15.717], [-3.927, 7.021, -15.691], [-0.219, 9.62, -15.646], [2.079, 6.249, -15.603], [-3.474, 10.172, -15.558], [-0.682, 6.459, -15.551], [0.007, 2.083, -14.638], [-2.075, 8.317, -14.338], [-5.753, 2.926, -14.388], [-2.559, 5.409, -14.395], [-5.039, 8.755, -14.356], [0.884, 7.878, -14.333], [-5.61, 5.902, -14.112], [-2.685, 2.429, -14.1], [3.843, 7.73, -13.962], [0.321, 4.747, -13.964], [-4.147, 4.17, -12.902], [-6.229, 8.158, -12.022], [2.088, 8.467, -12.012], [-2.092, 8.31, -11.79], [-6.381, 4.187, -11.977], [-1.916, 4.123, -11.962], [0.01, 2.08, -11.934], [2.087, 6.233, -10.421], [-2.135, 10.395, -10.298], [-2.011, 6.231, -10.294], [-6.082, 6.202, -10.042], [-2.219, 2.113, -10.038], [0.004, 2.079, -8.54], [0.062, 6.21, -8.675], [-4.206, 10.412, -8.673], [-4.014, 6.212, -8.554], [-0.135, 10.41, -8.555], [-4.154, 4.155, -7.187], [-4.146, 8.353, -7.277], [-0.023, -0.03, -7.254], [0.028, 4.186, -7.253], [-0.002, 8.269, -7.279], [-6.256, 4.153, -5.896], [-6.21, 8.311, -5.906], [2.059, 8.311, -5.906], [-2.052, 4.158, -5.896], [-2.074, 8.311, -5.916], [-2.078, 10.389, -4.298], [-6.233, 6.233, -4.298], [2.078, 6.233, -4.298], [-2.078, 2.078, -4.298], [-2.078, 6.233, -4.298], [-4.156, 2.078, -2.695], [-4.156, 6.233, -2.695], [-4.156, 10.389, -2.695], [0.0, 2.078, -2.695], [0.0, 6.233, -2.695], [-4.156, 4.156, -1.348], [-4.156, 8.311, -1.348], [0.0, 0.0, -1.348], [0.0, 4.156, -1.348], [0.0, 8.311, -1.348], [-6.233, 4.156, 0.0], [-6.233, 8.311, 0.0], [2.078, 8.311, 0.0], [-2.078, 4.156, 0.0], [-2.078, 8.311, 0.0], [-2.078, 10.389, 1.603], [-6.233, 6.233, 1.603], [2.078, 6.233, 1.603], [-2.078, 2.078, 1.603], [-2.078, 6.233, 1.603], [-4.156, 2.078, 3.206], [-4.156, 6.233, 3.206], [-4.156, 10.389, 3.206], [0.0, 2.078, 3.206], [0.0, 6.233, 3.206], [-4.156, 4.156, 4.554], [-4.156, 8.311, 4.554], [0.0, 0.0, 4.554], [0.0, 4.156, 4.554], [0.0, 8.311, 4.554], [-6.243, 4.152, 5.893], [-6.24, 8.288, 5.893], [2.08, 8.321, 5.891], [-2.068, 4.161, 5.895], [-2.078, 8.314, 5.924], [2.07, 6.226, 7.459], [-2.064, 2.087, 7.5], [-6.266, 6.213, 7.511], [-2.059, 6.219, 7.524], [-2.098, 10.41, 7.525], [-4.176, 6.219, 9.066], [-4.141, 2.104, 9.077], [0.049, 6.225, 9.112], [-4.212, 10.413, 9.102], [-0.019, 2.058, 9.173], [-0.027, 8.34, 10.422], [-4.114, 8.308, 10.402], [-4.144, 4.165, 10.445], [0.048, 4.162, 10.487], [4.059, 8.279, 10.537], [-2.076, 8.204, 11.69], [-6.101, 7.986, 11.828], [-6.276, 3.966, 11.84], [-2.045, 4.26, 11.854], [1.916, 8.681, 11.933], [-2.982, 10.164, 12.736], [-5.69, 5.921, 13.66], [0.511, 4.774, 13.746], [-2.571, 2.485, 13.78], [3.784, 7.815, 13.794], [-4.824, 8.904, 13.999], [-2.421, 5.46, 14.074], [0.932, 7.922, 14.209], [-5.655, 2.988, 14.214], [0.05, 2.152, 14.361], [-2.005, 8.314, 14.291], [-4.018, 6.887, 15.196], [-0.512, 6.394, 15.316], [-3.398, 10.374, 15.38], [-4.061, 4.244, 15.434], [2.136, 6.198, 15.406], [-0.077, 9.776, 15.447], [-6.523, 7.56, 15.58], [-1.159, 3.866, 15.651], [-7.002, 4.645, 15.663], [-1.61, 0.952, 15.728], [-2.445, 5.64, 16.981], [-4.765, 8.788, 16.986], [0.878, 7.89, 17.086], [-5.711, 2.952, 17.094], [-5.308, 5.905, 17.121], [3.826, 7.553, 17.136], [0.557, 5.057, 17.141], [-2.822, 2.627, 17.129], [-1.951, 8.428, 17.139], [0.102, 2.209, 17.256], [2.276, 6.234, 18.634], [-0.339, 9.556, 18.672], [-6.891, 4.627, 18.661], [-1.265, 4.02, 18.563], [-3.615, 7.221, 18.748], [-6.382, 7.663, 18.64], [-0.816, 6.745, 18.727], [-3.193, 10.004, 18.738], [-1.638, 0.808, 18.615], [-4.033, 4.325, 18.622], [0.102, 2.165, 20.175], [-2.38, 5.493, 20.256], [-4.866, 8.819, 20.317], [0.918, 7.963, 20.228], [-5.685, 3.012, 20.21], [-4.472, 11.713, 20.231], [-2.793, 2.591, 20.136], [-5.278, 5.923, 20.256], [0.519, 5.055, 20.211], [-1.955, 8.415, 20.35], [-1.604, 0.96, 21.725], [-3.973, 4.21, 21.76], [-6.668, 7.471, 21.834], [-0.707, 6.684, 21.837], [-3.126, 10.188, 21.855], [2.086, 6.38, 21.825], [-0.26, 9.761, 21.818], [-6.986, 4.678, 21.758], [-1.126, 3.754, 21.778], [-3.532, 7.034, 21.874]]}}], "notes_on_the_results": {"notes": ["in cells 1 and 2 the two interfaces together are rich in the semiconductor's anions, as the search could choose among a face's endings and add atoms; a real contact with fewer to draw on could have another barrier", "in 1 of its 2 cells the two crystals have mixed, so the interface isn't abrupt: the barrier there is that of the mixed layer found, and not of the contact's own crystal and face, and the interface energy includes the heat of that reaction, as far as this thin cell and short search let it go", "the search could add or remove atoms at the chemical potentials given, as if from a reservoir, and the interface energy includes what that gained; had the two crystals been their only source, with pure elements left over or the alloy's proportions shifted, the same cells would give 1.17 J/m², or less if those elements reacted in turn", "along (001) this ordered alloy is a stack of pure planes, and the search tried only three of each face's four endings, so which parent compound's layer meets the contact, and a surplus of up to a plane, may come from that limit or from only a slight preference"]}, "run_times": ["structure search with the learned potential PET-MAD, 2 runs (138 to 178 atoms): 747 to 816 s each on 16 vCPUs (AMD EPYC).", "r²SCAN relaxation in our DFT code, 2 runs (138 to 178 atoms): 196 to 650 s each on 16 vCPUs (AMD EPYC, Intel Xeon).", "r²SCAN single point in our DFT code (138 atoms): 2,429 s on 16 vCPUs (Intel Xeon).", "r²SCAN single point in our DFT code (178 atoms): 266 s on 60 vCPUs (AMD EPYC)."]}